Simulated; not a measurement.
{"formula": "CaZr(SO4)3", "space_group": "R3c", "property": "Raman spectrum", "method": {"name": "harmonic modes at Γ, from force constants, Born charges and Raman tensors by perturbation theory in r²SCAN, with Placzek's formula for a powder's areas at 532 nm and 300 K, off resonance", "program": "The DFT code, with our own scripts for the modes, their symmetries and their areas", "known_error": "In our tests on 40 insulators, half of 110 measured Raman lines were met within 1.4%, and nine in ten within 7%; the line of largest area was the one that is measured strongest in 8 of 10 crystals (whose spectra we took from memory), and no efficiency was set against a measured one."}, "notes": ["Strongest means of largest area. Widths aren't calculated, and a narrow line may stand taller.", "Only a few kinds of bond are examined in naming a mode's motion, so it may also stretch others.", "Polar modes are given at their transverse frequencies, with only the Raman area that is scattered within about 15 cm⁻¹ of those. Their longitudinal and oblique waves scatter at other frequencies, and are left out of the lines, the total and the shares.", "Stability away from Γ wasn't calculated.", "The remaining notes are on the crystal's structure and ground state.", "The gap in r²SCAN is typically 20 to 30% too narrow, by our tests."], "values": {"lines_allowed_by_symmetry": 49, "strongest_line_cm-1": 1246, "strongest_line_percent_of_area": 15, "strongest_line_efficiency_1e-9_per_cm_per_sr": 43, "total_efficiency_1e-9_per_cm_per_sr": 280, "lines": [{"frequency_cm-1": 40, "symmetry": "E", "area_percent_of_strongest": null, "kinetic_energy_and_motion": "O 94%; turns SO₄ groups"}, {"frequency_cm-1": 69, "symmetry": "E", "area_percent_of_strongest": 6, "kinetic_energy_and_motion": "O 92%; turns SO₄ groups"}, {"frequency_cm-1": 86, "symmetry": "A1", "area_percent_of_strongest": 3, "kinetic_energy_and_motion": "O 89%; turns SO₄ groups"}, {"frequency_cm-1": 93, "symmetry": "A1", "area_percent_of_strongest": 21, "kinetic_energy_and_motion": "O 59%, S 25%; shifts SO₄ groups"}, {"frequency_cm-1": 94, "symmetry": "E", "area_percent_of_strongest": 7, "kinetic_energy_and_motion": "O 89%; turns SO₄ groups"}, {"frequency_cm-1": 99, "symmetry": "E", "area_percent_of_strongest": "<1", "kinetic_energy_and_motion": "O 60%, S 21%; shifts SO₄ groups"}, {"frequency_cm-1": 112, "symmetry": "E", "area_percent_of_strongest": "<1", "kinetic_energy_and_motion": "O 70%, S 20%; shifts SO₄ groups"}, {"frequency_cm-1": 120, "symmetry": "A1", "area_percent_of_strongest": 10, "kinetic_energy_and_motion": "O 69%, S 23%; shifts SO₄ groups"}, {"frequency_cm-1": 122, "symmetry": "E", "area_percent_of_strongest": 5, "kinetic_energy_and_motion": "O 74%, S 17%"}, {"frequency_cm-1": 130, "symmetry": "E", "area_percent_of_strongest": "<1", "kinetic_energy_and_motion": "O 73%, S 17%"}, {"frequency_cm-1": 137, "symmetry": "A1", "area_percent_of_strongest": 9, "kinetic_energy_and_motion": "O 76%; turns SO₄ groups"}, {"frequency_cm-1": 147, "symmetry": "E", "area_percent_of_strongest": 22, "kinetic_energy_and_motion": "O 86%; turns SO₄ groups"}, {"frequency_cm-1": 164, "symmetry": "E", "area_percent_of_strongest": 5, "kinetic_energy_and_motion": "O 69%, Zr 26%; turns SO₄ groups"}, {"frequency_cm-1": 178, "symmetry": "E", "area_percent_of_strongest": 19, "kinetic_energy_and_motion": "O 71%, S 25%; shifts SO₄ groups"}, {"frequency_cm-1": 180, "symmetry": "A1", "area_percent_of_strongest": 5, "kinetic_energy_and_motion": "O 81%, Zr 16%; turns SO₄ groups"}, {"frequency_cm-1": 234, "symmetry": "E", "area_percent_of_strongest": 10, "kinetic_energy_and_motion": "Zr 59%, Ca 20%, O 20%"}, {"frequency_cm-1": 260, "symmetry": "A1", "area_percent_of_strongest": 4, "kinetic_energy_and_motion": "Ca 63%, O 32%"}, {"frequency_cm-1": 265, "symmetry": "E", "area_percent_of_strongest": 28, "kinetic_energy_and_motion": "Ca 64%, Zr 19%, O 16%"}, {"frequency_cm-1": 271, "symmetry": "E", "area_percent_of_strongest": 11, "kinetic_energy_and_motion": "Ca 53%, O 39%"}, {"frequency_cm-1": 279, "symmetry": "E", "area_percent_of_strongest": 19, "kinetic_energy_and_motion": "O 79%"}, {"frequency_cm-1": 289, "symmetry": "A1", "area_percent_of_strongest": 6, "kinetic_energy_and_motion": "O 69%, Zr 28%; stretches Zr–O"}, {"frequency_cm-1": 297, "symmetry": "E", "area_percent_of_strongest": 13, "kinetic_energy_and_motion": "O 68%, Zr 22%; stretches Zr–O"}, {"frequency_cm-1": 413, "symmetry": "E", "area_percent_of_strongest": "<1", "kinetic_energy_and_motion": "O 100%; bends SO₄ groups"}, {"frequency_cm-1": 432, "symmetry": "E", "area_percent_of_strongest": 2, "kinetic_energy_and_motion": "O 99%; bends SO₄ groups"}, {"frequency_cm-1": 437, "symmetry": "A1", "area_percent_of_strongest": 2, "kinetic_energy_and_motion": "O 100%; bends SO₄ groups"}, {"frequency_cm-1": 440, "symmetry": "E", "area_percent_of_strongest": 4, "kinetic_energy_and_motion": "O 99%; bends SO₄ groups"}, {"frequency_cm-1": 446, "symmetry": "E", "area_percent_of_strongest": 12, "kinetic_energy_and_motion": "O 98%; bends SO₄ groups"}, {"frequency_cm-1": 450, "symmetry": "A1", "area_percent_of_strongest": 20, "kinetic_energy_and_motion": "O 99%; bends SO₄ groups"}, {"frequency_cm-1": 581, "symmetry": "E", "area_percent_of_strongest": 2, "kinetic_energy_and_motion": "O 73%, S 27%; bends SO₄ groups"}, {"frequency_cm-1": 587, "symmetry": "A1", "area_percent_of_strongest": "<1", "kinetic_energy_and_motion": "O 71%, S 27%; bends SO₄ groups"}, {"frequency_cm-1": 592, "symmetry": "E", "area_percent_of_strongest": 7, "kinetic_energy_and_motion": "O 72%, S 26%; bends SO₄ groups"}, {"frequency_cm-1": 606, "symmetry": "E", "area_percent_of_strongest": "<1", "kinetic_energy_and_motion": "O 58%, S 42%; bends SO₄ groups"}, {"frequency_cm-1": 621, "symmetry": "E", "area_percent_of_strongest": "<1", "kinetic_energy_and_motion": "O 64%, S 32%; bends SO₄ groups"}, {"frequency_cm-1": 621, "symmetry": "A1", "area_percent_of_strongest": 2, "kinetic_energy_and_motion": "O 65%, S 31%; bends SO₄ groups"}, {"frequency_cm-1": 648, "symmetry": "A1", "area_percent_of_strongest": 15, "kinetic_energy_and_motion": "O 69%, S 31%; bends SO₄ groups"}, {"frequency_cm-1": 650, "symmetry": "E", "area_percent_of_strongest": 15, "kinetic_energy_and_motion": "O 71%, S 28%; bends SO₄ groups"}, {"frequency_cm-1": 659, "symmetry": "E", "area_percent_of_strongest": "<1", "kinetic_energy_and_motion": "O 72%, S 25%; bends SO₄ groups"}, {"frequency_cm-1": 937, "symmetry": "E", "area_percent_of_strongest": 40, "kinetic_energy_and_motion": "O 61%, S 39%; stretches S–O antisymmetrically"}, {"frequency_cm-1": 943, "symmetry": "A1", "area_percent_of_strongest": 9, "kinetic_energy_and_motion": "O 57%, S 43%; stretches S–O antisymmetrically"}, {"frequency_cm-1": 945, "symmetry": "E", "area_percent_of_strongest": 29, "kinetic_energy_and_motion": "O 60%, S 40%; stretches S–O antisymmetrically"}, {"frequency_cm-1": 1000, "symmetry": "E", "area_percent_of_strongest": 20, "kinetic_energy_and_motion": "O 85%; stretches S–O"}, {"frequency_cm-1": 1022, "symmetry": "E", "area_percent_of_strongest": 34, "kinetic_energy_and_motion": "O 89%; stretches S–O"}, {"frequency_cm-1": 1068, "symmetry": "A1", "area_percent_of_strongest": 19, "kinetic_energy_and_motion": "O 98%; stretches S–O symmetrically"}, {"frequency_cm-1": 1169, "symmetry": "E", "area_percent_of_strongest": 55, "kinetic_energy_and_motion": "O 73%, S 27%; stretches S–O"}, {"frequency_cm-1": 1180, "symmetry": "E", "area_percent_of_strongest": 24, "kinetic_energy_and_motion": "O 70%, S 30%; stretches S–O antisymmetrically"}, {"frequency_cm-1": 1246, "symmetry": "A1", "area_percent_of_strongest": 100, "kinetic_energy_and_motion": "O 64%, S 36%; stretches S–O antisymmetrically"}, {"frequency_cm-1": 1262, "symmetry": "E", "area_percent_of_strongest": 25, "kinetic_energy_and_motion": "O 57%, S 43%; stretches S–O antisymmetrically"}, {"frequency_cm-1": 1275, "symmetry": "A1", "area_percent_of_strongest": 5, "kinetic_energy_and_motion": "O 57%, S 43%; stretches S–O antisymmetrically"}, {"frequency_cm-1": 1284, "symmetry": "E", "area_percent_of_strongest": 7, "kinetic_energy_and_motion": "O 56%, S 44%; stretches S–O antisymmetrically"}], "optical_modes_by_where_symmetry_allows_them": {"Raman and infrared": "16A1 + 33E", "neither Raman nor infrared": "17A2"}, "mean_electronic_permittivity": 2.48}, "structure": {"cell": {"a": 8.993, "c": 23.618}, "sites": [["Ca", "6a", 0, 0, -0.0044], ["Zr", "6a", 0, 0, 0.2075], ["S", "18b", 0.0682, 0.3731, 0.2728], ["O", "18b", 0.0283, 0.2073, 0.5582], ["O", "18b", 0.0747, 0.2132, 0.2585], ["O", "18b", 0.0958, 0.4373, 0.6237], ["O", "18b", 0.1906, 0.4527, 0.3218]], "relaxed_in": "r²SCAN", "starting_structure": "a calculated one from the Materials Project"}, "ground_state": {"method": "r²SCAN", "program": "dft", "energy_above_hull_meV_per_atom": 2, "magnetic_order": "none"}, "notes_on_the_results": {"notes": ["Its lines under 50 cm⁻¹ aren't counted among the strongest, in the shares or in the efficiencies. They lie close to the laser's own line, and their areas go nearly as the inverse square of an unsure frequency. As calculated, and in percent of the strongest line above 50 cm⁻¹, the area is 6 at 40 cm⁻¹.", "In the vibration at 1246 cm⁻¹, with the largest move of an atom taken as 0.1 Å, the first-order changes of length include −0.08 to +0.15 Å for S–O (1.44 to 1.51 Å long, and changing most at 1.45), +0.03 Å for Zr–O (2.07 to 2.10 Å long) and −0.10 to −0.05 Å for Ca–O (2.29 Å long).", "For the three strongest lines above 50 cm⁻¹, the sites with at least 15% of the kinetic energy are: O3 (40%) and S (36%) in the A1 line at 1246 cm⁻¹; O3 (39%), O1 (34%) and S (27%) in the E line at 1169 cm⁻¹; S (39%), O4 (31%) and O2 (30%) in the E line at 937 cm⁻¹. An element's sites are numbered in the structure's order."]}, "run_times": {"this_property": ["r²SCAN DFPT Γ-point phonons, permittivity and Born charges with their ground state (34 atoms, 16 k-points, further k-points of its own for the field's response): 83 s on 16 vCPUs (AMD EPYC).", "r²SCAN DFPT Raman tensors and χ⁽²⁾ with their ground state (34 atoms, 2×2×2 k-mesh, further k-points of its own for the field's response): 2.9 min on 16 vCPUs (Intel Xeon).", "Together these used 68 vCPU-minutes."]}}